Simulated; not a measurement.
{"formula": "LaRuZn3", "space_group": "P2_1/m", "property": "Mössbauer parameters", "of": {"nucleus": "99Ru"}, "method": {"name": "r²SCAN", "program": "dft", "known_error": "In our tests its isomer shifts missed 11 measured ones by 0.06 mm/s on average, of a range of 1.9."}, "notes": ["The parameters are for atoms at rest. Velocities are for the γ ray of 89.4 keV. The coupling is eQVzz, for the excited level's tabulated quadrupole moment Q of +231 mb (Stone, IAEA, INDC(NDS)-0833, 2021).", "The isomer shift is against Ru metal, from the density at the nucleus by a straight line that is fitted to the measured shifts of 11 sites. Four of those are complex ions, which we calculated in salts of our own choice. We haven't compared this nucleus's calculated couplings with measured ones."], "structure": {"cell": {"a": 5.471, "b": 5.227, "c": 6.287, "beta": 94.18}, "sites": [["La", "2e", 0.136, 0.25, 0.2054], ["Ru", "2e", 0.8724, 0.25, 0.6526], ["Zn", "2e", 0.6022, 0.25, 0.9631], ["Zn", "4f", 0.3397, 0.0122, 0.6632]], "relaxed_in": "r²SCAN", "starting_structure": "a calculated one from the Alexandria database"}, "values": {"sites": {"Ru": {"isomer_shift_mm_per_s": -0.41, "quadrupole_coupling_mm_per_s": 0.77, "Vzz_1e21_V_per_m2": 9.98, "asymmetry": 0.51, "Vzz_axis": "along b"}}}, "ground_state": {"method": "r²SCAN", "program": "dft", "energy_above_hull_meV_per_atom": 85, "magnetic_order": "none"}, "notes_on_the_results": {"notes": ["By Löwdin's projections, Ru's d orbitals hold 7.76 electrons, and dxy + dx²−y² − (dxz + dyz)/2 − dz² is +0.03, with z along the axis of Vzz. These counts move charge from anions to cations, so they compare only between sites with like neighbours, and to about 0.03 electron. A positive imbalance makes Vzz more positive, but uneven p orbitals, which aren't counted, often outweigh it."]}, "run_times": {"this_property": ["r²SCAN single point with electric field gradients, 2 runs (10 atoms): 26 s (1,008 k-points) and 57 s (2,176 k-points) on 16 vCPUs (AMD EPYC).", "r²SCAN single point (10 atoms, 504 k-points): 19 s on 16 vCPUs (AMD EPYC).", "Together these used 27 vCPU-minutes."]}}